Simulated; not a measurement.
{"formula": "Sr2Mg3Au2", "space_group": "C2/m", "property": "orbital make-up of the electronic states", "method": {"name": "r²SCAN, with Löwdin's projections of the states", "program": "our DFT code", "known_error": "In our tests on 61 crystals, our DFT code and VASP agreed within 0.05 eV on a centre and 1 point on a share nine times in ten, but another choice of orbitals often changes a share by 10 to 60% of itself, and typically moves a centre by 0.1 eV, or by 0.3 for an early metal's d and 0.7 for a metal's p."}, "notes": ["Our DFT code projects the states on free atoms' orbitals, made orthogonal by Löwdin's method, and our own script averages over energy, so counts and shares are approximate.", "A shell's centre is the mean energy of the middle 80% of its filled states, over all its element's atoms, and its marks are the means around their 10% and 90% points. Its count includes its share of the bonds, so a formally empty shell has one too.", "Energies are from the Fermi level, and states are counted down to −12 eV. A shell may have gaps between its marks, so its centre is a mean and needn't be a level. Weight in a distant band can pull a mark far out, and the centre too.", "Densities of states are of both spins, and are converged to about 5%, except beside narrow peaks and in dips. Those at the Fermi level are averaged over about 0.1 eV, so beside a steep edge they take in its tail.", "The empty d shell of Sr is projected on for the shares, and not for the counts.", "The d shell of Sr is wide enough to take in part of the neighbours' states, so its weight at the Fermi level can be too high.", "These states are calculated without spin–orbit coupling, which would split Au 5d."], "caution": "Some of these results are doubtful; see the notes after them.", "structure": {"cell": {"a": 11.467, "b": 4.442, "c": 8.05, "beta": 116.13}, "sites": [["Sr", "4i", 0.3621, 0, 0.2199], ["Mg", "2a", 0, 0, 0], ["Mg", "4i", 0.145, 0, 0.4325], ["Au", "4i", 0.355, 0, 0.7875]], "relaxed_in": "r²SCAN", "starting_structure": "a calculated one from the Alexandria database"}, "values": {"filled_shells": {"Au 5d": {"electrons_per_atom": 9.8, "centre_eV": -4.9, "lower_mark_eV": -5.3, "upper_mark_eV": -4.6}}, "states_at_the_fermi_level_per_eV_per_atom": 0.46, "mean_states_per_eV_per_atom_in_ranges_from_the_fermi_level": {"−1.5 to 0 eV": 0.4, "−0.3 to 0 eV": 0.48, "0 to 0.3 eV": 0.45, "0 to 1.5 eV": 0.55}, "shares_at_the_fermi_level_percent": {"Sr 4d": 41, "Au 5d": 2, "the rest": 56}, "states_at_the_fermi_level_per_eV_per_atom_of_its_element": {"Sr 4d": 0.66, "Au 5d": 0.038}}, "ground_state": {"method": "r²SCAN", "program": "our DFT code", "energy_above_hull_meV_per_atom": 16, "magnetic_order": "none"}, "notes_on_the_results": {"notes": ["Within 1.5 eV of the Fermi level the density of states, per eV and atom and averaged over about 0.1 eV, is highest (0.80) at +0.75 eV. It stays above half of that from −0.62 to +1.18 eV. Within 1.5 eV of the Fermi level it is lowest (0.31) at −1.40 eV.", "The rest of the states lies in shells that aren't named, such as most elements' outer s, or in no orbital, as between the atoms. At the Fermi level it is so large that the named shells are a poor description. Most metals' empty p shells aren't projected on, so their neighbours' counts and shares take in part of that weight."]}, "run_times": {"this_property": ["Our DFT code, r²SCAN single point with density of states, 2 runs (7 atoms, 9×9×9 k-mesh, 17×17×17 k-mesh for the density of states): 58 to 64 s each on 16 vCPUs (AMD EPYC).", "Of these, the runs added for the analysis of the shells (methods run: r²SCAN) used 17 vCPU-minutes.", "Of these, the runs added for the analysis of the Fermi level (methods run: r²SCAN) used 15 vCPU-minutes.", "A calculation may also rest on runs that weren't added for it."]}}